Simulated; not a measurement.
{"property": "core-level binding energies and their shifts (XPS)", "surface": "amorphous Al₂O₃ with 7.2 OH per nm²", "species": "HfCp2Me2 (bis(cyclopentadienyl)dimethylhafnium), adsorbed whole. No atom of it is within bonding distance of the surface, and it has no ordinary hydrogen bond.", "structure_from": "r²SCAN+rVV10 in our DFT code relaxed it, after a search with a learned potential. It's the lowest structure found in which the adsorbate stays whole, and its reactions, which may lead lower, weren't searched for. In that functional it lies at -1.02 eV from the clean slab and the free adsorbate.", "series": ["Core levels after adsorption of compounds of Hf on amorphous Al₂O₃ with 7.2 OH per nm², changing the ligands", "Core levels after adsorption of HfCp2Me2 on hydroxylated amorphous oxides, changing the oxide"], "slab": "The slab was cut from a glass that the learned potential PET-MAD-S 1.6 quenched from the melt, and that r²SCAN+rVV10 relaxed to zero stress. Its lower part is held, and carries three split water molecules. That potential placed the water, and annealed the slab, and r²SCAN+rVV10 then chose among several forms. Here its cell has 36 Al, 61 O, 30 H, Hf and 12 C in all, on 1.11 nm², which makes 0.90 of the added species per nm². This is one patch of 1.1 nm² of one glass, whose sites differ from each other and from other patches'. The clean face is metastable, as a rearranged form of a slab of 111 atoms lies about 1.0 eV lower in r²SCAN+rVV10.", "definition": "A binding energy is the energy that takes one electron out of that atom's core shell, with the other electrons relaxed and the nuclei held, as in the main line of an X-ray photoelectron spectrum (XPS). It counts from the clean face's vacuum level, with the substrate's own lines held where they are on the clean face, as spectra are aligned in practice. A measured spectrum counts from the sample's Fermi level, and so lies several eV lower, so it's the distances between the lines here, the substrate's included, that compare with one. A shift is this line less the other, so that a positive one is a higher binding energy. Its initial-state part is the change in the depth of the shell's Kohn–Sham level without a hole, and its final-state part is the rest, which is negative where the hole is better screened. Satellites, multiplets and vibrations are left out.", "method": "Plane-wave PAW DFT in VASP 6.6.1, in r²SCAN, HSE06 and PBEsol, all on that one structure, with a cutoff of 450 eV, real-space projectors, Gaussian smearing of 0.05 eV, the Γ point, and the Coulomb kernel cut off across the vacuum. The PAW files are Al_GW, O, H, Hf_sv_GW and C. Each energy is the difference of two self-consistent total energies, with and without the hole (ΔSCF). The hole is spherical and has no spin, and the rest of the core is frozen. The runs have no spin. The electron leaves the slab. Our own classical correction turns the thin slab, with a hole in every cell, into a thick solid with one hole. It treats the hole as a charge in a layered dielectric (after Komsa and Pasquarello, Phys. Rev. Lett. 110, 095505, 2013), whose permittivity is the slab's own answer to a field in r²SCAN. With a hole the bands' fillings are held, with few or no empty bands, so VASP's warnings of too few bands and of their order are expected. The energy is minimised until a step gains under 3 meV, or for at most 16 steps (twice, if those still gain over 30), in PBEsol from the ground state's orbitals, and then in each other functional from the last one's. That aims at the state which grows out of the ground state, though where the hole pulls an empty level down, electrons can drift into it. Charges are Bader's, from critic2, and count the hole's own. They're only a rough guide to a shift, since a hole makes its atom's basin swell, and the border between two atoms of one element moves easily. So a species' gain of Bader electrons overstates what the hole draws from the slab, most of all where its atom is bonded to the surface. A bond here is a distance within about 0.4 Å of the sum of two covalent radii.", "scale": "The calculation gives only differences, so each functional is made to match one measured line of each element, which no shift depends on: Hf 4f7/2 at 14.2 eV from the Fermi level in hafnium (as given by the X-Ray Data Booklet), with HSE06 made to match r²SCAN on HfCl4 gas instead; C 1s at 290.84 eV in CH4 gas (as given by Wang and Chong, 2025); Al 2p3/2 at 72.7 eV from the Fermi level in aluminium (as given by Preobrajenski et al., 2021), with HSE06 made to match r²SCAN on AlCl3 gas instead; O 1s at 539.9 eV in H2O gas (as given by Ozaki et al., 2016). ", "known_errors": "Our lab check was on OH, water and small molecules on oxides, half of them on TiO₂. r²SCAN missed 14 measured shifts between two lines of one element in one sample by 0.30 eV on average, or 11% of their mean size (HSE06 by 0.31 eV and PBEsol by 0.29 eV), and by 1.1 at most, and had the right sign in 14 of the 14 of 0.2 eV or more. It missed 4 distances between lines of unlike elements by 0.34 eV on average, or 0.16% (HSE06 by 0.26 eV and PBEsol by 0.53 eV), and by 0.5 at most. That met our own marks. It had no case like this one, with such a species on this sort of substrate, so these values' errors may be larger. A transition metal's own line in a compound is less sure: r²SCAN missed 6 measured shifts of Ti, Cr, Fe and Co between gases by 0.45 eV on average, or 18% (HSE06 by 0.30 eV). The scale of Hf and Al is set in a metallic crystal, and carries over to other materials less well. On such scales r²SCAN's binding energies of gases were off from measurements by -0.1 to +0.1 eV for Sn, -1.2 to -0.3 eV for Ti, -1.1 to -0.3 eV for Cr, +0.3 to +0.4 eV for Fe and +0.2 to +0.9 eV for Co (at most 0.3%), and no other element was tested. A distance between such a line and another element's has that error too, and shifts between like compounds should be surer. On the molecules by which we chose the PAW files, r²SCAN's shifts differed on average from those of all-electron PySCF, whose whole core relaxes, by 0.04 eV for Hf (2%; 3 molecules; 0.25 eV in the final-state part alone), 0.05 eV for C (1%; 10 molecules; 0.03 eV in the final-state part alone), 0.15 eV for Al (6%; 6 molecules; 0.09 eV in the final-state part alone) and 0.03 eV for O (2%; 8 molecules; 0.05 eV in the final-state part alone). In tests on a few insulators and semiconductors, a line moved by 0.03 eV on average and 0.16 at most with the holes twice as far apart, at the same coverage (21 holes, in PBEsol); by 0.03 eV on average and 0.10 at most with a thicker slab (9 holes, in PBEsol); by 0.01 eV on average and 0.08 at most with a finer k-mesh (15 holes, in PBEsol); by 0.03 eV on average and 0.13 at most with a cutoff of 600 eV and exact projectors (9 holes, in r²SCAN). Between our thin slabs of one compound, the distance of the substrate's own lines from each other varies by up to about 0.4 eV (0.7 in SrTiO₃). No shift of a surface species from a free molecule was checked against measurements, and such a one also has the error of the face's vacuum level. The lines are for this coverage, and include the field of the species in the other cells. In three PBEsol tests outside metals, a quarter of the coverage moved a line by 0.14 to 0.37 eV, or 14 to 27% of the species' change to the vacuum level. A line also depends on its structure: bonds 0.02 Å shorter moved one molecule's Hf 4f by 0.22 eV.", "substrate": {"about": "Its own lines are of a hole on one atom near the clean slab's middle, which is only 5 Å under its outermost atoms, moved by their initial-state shifts to the mean of that element's atoms there.", "binding_energy_eV": {"Al 2p3/2": {"r²SCAN": 79.2, "HSE06": 79.16, "PBEsol": 78.93}, "O 1s": {"r²SCAN": 536.03, "HSE06": 535.99, "PBEsol": 536.04}}, "standard_deviation_of_those_atoms'_levels_in_r²SCAN_eV": {"Al": 0.38, "O": 0.44}, "electronic_permittivity_in_the_slab's_middle_in_r²SCAN": 2.8, "change_of_the_vacuum_level_from_the_clean_face's_in_r²SCAN_eV": 0.07}, "lines": [{"line": "Hf 4f7/2", "atom": "Hf1", "which_is": "Hf in HfCp2Me2 (which has no bond to the surface), bonded to 12 C", "atoms_like_it_with_itself": 1, "bond_lengths_ang": {"C": "2.24 to 2.55"}, "height_over_the_clean_face's_outermost_heavy_atom_ang": 1.9, "binding_energy_eV": {"r²SCAN": 20.33, "HSE06": 20.14, "PBEsol": 20.09}, "shifts": [{"from": "free HfCp2Me2's Hf bonded to 12 C", "eV": {"r²SCAN": -0.64, "HSE06": -0.64, "PBEsol": -0.7}, "initial-state_part_in_r²SCAN_eV": 0.06, "final-state_part_in_r²SCAN_eV": -0.7}], "in_r²SCAN": {"bader_charge_without_and_with_the_hole_e": [2.12, 2.0], "species'_gain_of_bader_electrons_with_the_hole": 0.06, "correction_for_the_hole's_images_already_included_eV": 3.26}}, {"line": "C 1s", "atom": "C2", "which_is": "C in HfCp2Me2 (which has no bond to the surface), bonded to H, 2 C and Hf", "atoms_like_it_with_itself": 10, "bond_lengths_ang": {"H": [1.08], "C": [1.41, 1.42], "Hf": [2.49]}, "height_over_the_clean_face's_outermost_heavy_atom_ang": 0.7, "binding_energy_eV": {"r²SCAN": 289.29, "HSE06": 289.35, "PBEsol": 289.31}, "shifts": [{"from": "free HfCp2Me2's C bonded to H, 2 C and Hf", "eV": {"r²SCAN": -0.86, "HSE06": -0.87, "PBEsol": -0.92}, "initial-state_part_in_r²SCAN_eV": -0.06, "final-state_part_in_r²SCAN_eV": -0.8}], "in_r²SCAN": {"bader_charge_without_and_with_the_hole_e": [-0.26, -1.29], "species'_gain_of_bader_electrons_with_the_hole": 0.06, "range_of_the_like_atoms'_initial-state_shifts_from_this_one_eV": [-0.14, 0.08], "correction_for_the_hole's_images_already_included_eV": 3.21}}, {"line": "C 1s", "atom": "C3", "which_is": "C in HfCp2Me2 (which has no bond to the surface), bonded to 3 H and Hf", "atoms_like_it_with_itself": 2, "bond_lengths_ang": {"H": [1.1, 1.1, 1.1], "Hf": [2.24]}, "height_over_the_clean_face's_outermost_heavy_atom_ang": 4.1, "binding_energy_eV": {"r²SCAN": 287.81, "HSE06": 287.83, "PBEsol": 287.9}, "shifts": [{"from": "free HfCp2Me2's C bonded to 3 H and Hf", "eV": {"r²SCAN": -0.61, "HSE06": -0.62, "PBEsol": -0.67}, "initial-state_part_in_r²SCAN_eV": 0.02, "final-state_part_in_r²SCAN_eV": -0.63}], "in_r²SCAN": {"bader_charge_without_and_with_the_hole_e": [-0.47, -1.21], "species'_gain_of_bader_electrons_with_the_hole": 0.05, "range_of_the_like_atoms'_initial-state_shifts_from_this_one_eV": [0.0, 0.32], "correction_for_the_hole's_images_already_included_eV": 3.47}}], "agreement_of_the_functionals": {"shifts_whose_sign_they_agree_on": 3, "shifts_whose_sign_they_disagree_on": 0, "their_mean_span": "0.06 eV, or 8% of the shifts' mean size"}, "structure": {"about": "In Å, with z along the outward normal. The atoms with lines are numbered, and the rest of the species and the slab's nearest atoms follow.", "cell_ang": [[10.363, 0.0, 0.0], [-0.074, 10.699, 0.0], [0.0, 0.0, 27.0]], "atoms": ["Hf1 0.00 0.00 0.00", "C2 -1.58 1.53 -1.16", "C3 0.58 -0.22 2.15", "C -0.60 -2.42 0.43", "C -1.60 -1.88 -0.41", "C -1.00 -1.57 -1.66", "C 0.37 -1.92 -1.58", "C 0.62 -2.44 -0.29", "H -0.73 -2.74 1.45", "H -2.64 -1.72 -0.18", "H -1.51 -1.12 -2.50", "H 1.08 -1.76 -2.37", "H 1.57 -2.77 0.09", "C -2.09 1.32 0.15", "C -1.22 1.94 1.07", "C -0.16 2.52 0.34", "C -0.38 2.27 -1.03", "H -2.00 1.16 -2.08", "H -2.99 0.78 0.40", "H -1.32 1.94 2.14", "H 0.70 3.03 0.76", "H 0.27 2.56 -1.85", "C 2.08 0.46 -0.76", "H 2.77 -0.32 -0.44", "H 2.46 1.40 -0.34", "H 2.11 0.56 -1.85", "H -0.25 -0.43 2.83", "H 1.05 0.70 2.52", "H 1.31 -1.03 2.28", "H 3.09 -1.23 -2.07", "H 6.29 0.37 -1.55", "O 1.08 -1.18 -4.70", "H -0.07 -3.68 -3.30", "O -1.37 0.65 -4.40", "H -0.91 -5.96 -1.88", "O 3.63 -1.52 -2.81", "O 6.19 -0.50 -1.93", "O 2.05 1.63 -4.28", "H -2.77 0.16 -4.55", "O -0.50 3.47 -4.31", "Al 1.33 -2.87 -5.13", "O -0.05 -3.80 -4.27", "Al -1.73 2.27 -4.88", "Al -0.50 -0.50 -5.37", "Al 1.13 3.05 -4.87", "O -3.45 2.41 -4.66", "O -0.92 -5.21 -2.48", "O 4.66 1.05 -3.85", "O 2.70 -3.79 -4.39", "O -3.70 -0.18 -4.87", "Al 3.64 2.54 -4.09", "O -1.69 -1.67 -5.86", "Al 4.12 -3.13 -3.51"]}, "run_times": ["the ground state of a slab in VASP, in PBEsol and then r²SCAN and then HSE06, with its answer to a field (140 atoms): 2,286 s on 16 vCPUs (Intel Xeon).", "a core hole of a slab in VASP, in PBEsol and then r²SCAN and then HSE06, 3 runs (140 atoms): 617 to 869 s each on 16 vCPUs (AMD EPYC, Intel Xeon)."]}